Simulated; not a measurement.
{"material": "amorphous SiO₂/largely crystalline HfO₂ with an oxide layer of 50% Bi and 50% Zr", "family": "dipole layers between amorphous silica and largely crystalline hafnia", "design": {"dopant": "Bi", "codopant": "Zr", "share": 50}, "added_cations_1e14_per_cm2": {"Bi": 3.63, "Zr": 3.63}, "method": "Learned potentials made this structure. NEP89 quenched the two films, and PET-MAD relaxed them, and then, with every mass set to 25 u, melted the middle of the stack at 5000 K, held it at 3200 K for 4.5 ps, cooled it to 1400 K in 9 ps and then to 100 K, and relaxed it. r²SCAN at 500 eV (PAW, Γ point, dipole correction) then relaxed it for up to 12 steps, towards 0.12 eV/Å. Atoms tagged 0 stayed where the potentials put them, and those tagged 2 moved as one body. The undoped stacks' and crystalline oxides' values were calculated beforehand in the DFT code, with the same PAW files. A threshold shift is the vacuum step of a blank, which is the same stack with a layer of HfO₂, less this stack's.", "check_against_measurements": "This method missed its check: for six elements, differences between mean shifts were 0.32 V off, where 0.25 was allowed and predicting no change gives 0.44. That supports a large change's direction, and not its size. The other quantities are unchecked. No measured shift was compared for Bi. No measured shift was compared for Zr.", "limits": "There is no silicon channel, gate metal or fixed charge, and the layer was put at the interface by hand. The potentials have no explicit long-range electrostatics. PET-MAD's energies favour large dipoles more than r²SCAN's do, so it probably exaggerates differences between layers. The slab's free faces can set its gap. The melt's height is fixed by an assumed volume for each oxide, which the added thickness mostly repeats.", "note": "This is one small glass. Its step scatters from glass to glass by 0.6 to 1.2 V, depending on the layer, so only the mean of many is a prediction. A state's shares are as the DFT code divides it among the atoms, and another division would give other shares.", "zero_of_the_shifts": "The blank only adds HfO₂ to HfO₂, which should shift nothing, yet its vacuum step lies 0.26 ± 0.05 V from that of the stack with no layer, for an unknown cause. So the zero of these shifts is unsure by about that much, and those from the blank were mostly more negative than the measured ones.", "threshold_shift_of_all_cells_V": {"mean": -0.333, "standard_error": 0.068, "cells": 127, "mean_from_the_stack_with_no_layer": -0.069}, "r2SCAN": {"vacuum_step_hafnia_less_silica_eV": -0.158, "slab_gap_eV": 3.27, "highest_filled_state_shares": {"O": 0.91, "Si": 0.0, "Hf": 0.04, "Bi": 0.04, "Zr": 0.01}, "lowest_empty_state_shares": {"O": 0.43, "Si": 0.03, "Hf": 0.0, "Bi": 0.52, "Zr": 0.02}, "threshold_shift_V": -1.671, "largest_force_left_eV_per_angstrom": 0.106, "dopants": {"Bi": {"effective_coordination_number": 4.33, "oxygen_bond_angstrom": 2.256, "share_of_its_oxygens_on_Si": 0.29, "share_of_its_oxygens_on_Hf": 0.71}, "Zr": {"effective_coordination_number": 5.02, "oxygen_bond_angstrom": 2.05, "share_of_its_oxygens_on_Si": 0.42, "share_of_its_oxygens_on_Hf": 0.42}}, "Si_O_Si_bridges": 43, "oxygens_on_one_Si": 10, "O_O_bonds": 0}, "structure_from_the_learned_potentials": {"cell_angstrom": [10.5, 10.5, 29.0], "elements": "O O Si O O Si O O O O Si Si O Si O O Si Si Si O Si O O O Si Si O O O O Si Si O O O O Si O O O O O Si O Si Si O Si O O O O Si O O O O O O O O Si O Si Si Si O O Si O O O O O Hf O O O O O O Hf Hf Hf Hf O Hf Hf O O O O O O O Hf O Hf O O O O O O Hf O Hf Hf O O Hf O Hf O O O O O Hf Hf Hf O O Hf O O O Hf O O O Hf Hf O O Hf O O O O Hf Hf O O O Bi Zr O Bi O Zr O O Zr O Bi O O Bi O O O O O O Zr", "tags": "1001110011011110011100101001010001101000000101000011000101100111111101012112212121111221111122222121122112221122212211111111222211122122121122221111111111111111111111", "positions_angstrom": [[7.61, 5.637, 16.064], [4.109, 6.675, 7.173], [1.584, 4.051, 7.696], [9.449, 6.752, 14.406], [6.01, 6.019, 11.115], [8.922, 2.896, 13.487], [2.352, 7.379, 5.42], [8.678, 5.124, 7.314], [5.343, 0.405, 9.865], [8.788, 3.335, 9.406], [1.629, 8.667, 6.141], [8.312, 5.646, 14.607], [9.99, 8.251, 12.214], [1.677, 8.981, 9.291], [6.136, 9.798, 12.032], [1.655, 8.47, 7.767], [7.398, 9.168, 8.229], [5.681, 6.014, 12.706], [6.697, 0.023, 10.697], [1.533, 9.961, 12.402], [3.836, 0.393, 5.998], [2.869, 3.189, 7.228], [2.581, 3.962, 14.46], [0.127, 3.354, 7.532], [3.534, 3.576, 13.239], [7.943, 5.652, 5.95], [7.91, 9.407, 5.129], [0.334, 9.686, 9.938], [6.96, 10.434, 7.309], [1.765, 7.948, 10.606], [5.672, 6.67, 7.593], [6.789, 10.482, 5.688], [5.194, 10.15, 5.448], [2.977, 9.923, 9.546], [5.082, 7.471, 13.087], [5.534, 3.272, 6.355], [0.684, 8.992, 11.43], [0.074, 8.82, 5.653], [6.182, 8.06, 8.289], [6.534, 6.389, 6.262], [7.602, 4.289, 5.077], [2.514, 9.981, 5.746], [3.943, 3.288, 5.999], [7.069, 5.823, 13.532], [9.007, 8.393, 5.855], [9.631, 8.247, 13.836], [3.984, 0.674, 7.604], [2.973, 6.073, 6.167], [8.116, 2.613, 6.98], [3.692, 1.853, 5.244], [8.386, 3.472, 12.047], [1.702, 4.088, 9.34], [9.042, 3.619, 7.828], [3.614, 4.779, 5.345], [7.008, 1.477, 5.044], [4.038, 4.612, 10.101], [8.846, 6.849, 5.302], [10.218, 1.995, 13.256], [6.366, 3.499, 10.334], [8.65, 8.45, 7.454], [5.913, 5.393, 8.561], [3.919, 0.693, 9.186], [8.213, 8.998, 14.003], [7.837, 2.902, 10.65], [2.882, 3.514, 10.288], [5.605, 4.878, 10.041], [6.251, 0.278, 15.279], [2.644, 3.389, 11.883], [7.038, 2.917, 5.814], [7.627, 9.568, 9.758], [1.665, 5.462, 6.918], [3.305, 2.033, 9.792], [0.445, 6.091, 23.95], [0.332, 8.949, 14.618], [2.647, 4.387, 19.834], [8.085, 7.832, 21.941], [5.365, 0.837, 22.136], [9.492, 8.092, 18.312], [8.129, 2.58, 23.895], [4.039, 9.431, 20.145], [0.44, 2.591, 23.955], [5.361, 9.457, 18.512], [2.749, 7.755, 19.732], [6.022, 6.313, 17.184], [5.299, 2.845, 18.46], [0.438, 9.594, 23.956], [6.837, 4.331, 23.522], [8.122, 7.999, 19.81], [1.456, 0.876, 18.285], [6.935, 2.646, 16.942], [6.63, 7.7, 18.545], [9.348, 0.898, 18.283], [8.085, 4.329, 21.937], [8.129, 9.577, 23.901], [5.364, 4.336, 22.132], [1.587, 7.842, 23.527], [0.114, 0.839, 22.139], [2.823, 0.872, 19.825], [2.835, 7.848, 21.94], [4.035, 2.733, 20.297], [9.733, 0.714, 15.71], [8.085, 0.828, 21.943], [5.364, 7.84, 22.134], [9.293, 2.524, 20.321], [7.881, 0.993, 16.305], [0.112, 7.841, 22.14], [4.249, 2.587, 22.422], [6.836, 7.832, 23.525], [4.181, 9.744, 13.981], [1.9, 6.076, 16.432], [1.585, 0.841, 23.53], [8.134, 6.076, 23.896], [9.5, 2.586, 22.424], [6.754, 9.618, 20.169], [5.688, 2.585, 23.95], [2.88, 9.593, 23.9], [1.527, 2.618, 20.153], [4.547, 0.955, 18.714], [8.026, 4.234, 19.756], [0.244, 9.703, 18.652], [0.153, 2.505, 18.708], [2.16, 1.009, 15.191], [1.405, 6.105, 19.505], [7.886, 0.75, 19.786], [2.836, 4.34, 21.936], [2.886, 6.092, 23.891], [2.883, 2.595, 23.898], [9.502, 6.086, 22.424], [4.666, 5.365, 16.047], [8.831, 6.096, 20.226], [3.815, 6.097, 20.368], [9.498, 9.588, 22.427], [6.834, 0.832, 23.527], [9.344, 9.682, 20.284], [5.692, 6.085, 23.946], [4.252, 6.088, 22.418], [4.414, 2.591, 16.421], [0.114, 4.336, 22.138], [1.549, 9.544, 20.128], [1.625, 8.367, 17.87], [1.59, 4.339, 23.525], [4.248, 9.589, 22.425], [5.687, 9.585, 23.953], [2.835, 0.846, 21.943], [9.378, 4.096, 18.31], [3.948, 9.107, 12.04], [2.901, 4.346, 16.403], [6.474, 4.811, 18.602], [6.07, 3.47, 15.096], [9.109, 4.265, 14.363], [6.25, 9.014, 14.303], [7.773, 2.11, 14.345], [4.097, 9.901, 16.836], [0.564, 0.471, 14.277], [3.891, 4.294, 18.292], [0.109, 6.051, 17.783], [7.622, 1.321, 10.893], [6.812, 2.471, 19.773], [2.996, 8.0, 16.256], [7.003, 0.063, 17.895], [4.652, 4.796, 12.996], [1.427, 3.873, 17.839], [4.466, 2.304, 13.695], [5.958, 7.903, 15.854], [4.139, 7.571, 18.064], [4.088, 0.79, 15.394]]}, "structure_after_r2SCAN": {"cell_angstrom": [10.5, 10.5, 29.0], "elements": "O O Si O O Si O O O O Si Si O Si O O Si Si Si O Si O O O Si Si O O O O Si Si O O O O Si O O O O O Si O Si Si O Si O O O O Si O O O O O O O O Si O Si Si Si O O Si O O O O O Hf O O O O O O Hf Hf Hf Hf O Hf Hf O O O O O O O Hf O Hf O O O O O O Hf O Hf Hf O O Hf O Hf O O O O O Hf Hf Hf O O Hf O O O Hf O O O Hf Hf O O Hf O O O O Hf Hf O O O Bi Zr O Bi O Zr O O Zr O Bi O O Bi O O O O O O Zr", "tags": "1001110011011110011100101001010001101000000101000011000101100111111101012112212121111221111122222121122112221122212211111111222211122122121122221111111111111111111111", "positions_angstrom": [[7.499, 5.643, 15.989], [4.109, 6.675, 7.173], [1.584, 4.051, 7.696], [9.287, 7.034, 14.579], [5.93, 6.17, 11.078], [9.08, 3.106, 13.53], [2.352, 7.379, 5.42], [8.678, 5.124, 7.314], [5.35, 0.464, 9.838], [8.784, 3.366, 9.401], [1.629, 8.667, 6.141], [8.281, 5.802, 14.58], [10.067, 8.198, 12.237], [1.683, 8.989, 9.295], [6.162, 9.872, 11.999], [1.655, 8.47, 7.767], [7.398, 9.168, 8.229], [5.667, 6.147, 12.686], [6.71, 0.093, 10.663], [1.498, 10.03, 12.389], [3.836, 0.393, 5.998], [2.869, 3.189, 7.228], [2.569, 4.138, 14.44], [0.127, 3.354, 7.532], [3.515, 3.718, 13.219], [7.943, 5.652, 5.95], [7.91, 9.407, 5.129], [0.326, 9.667, 9.935], [6.96, 10.434, 7.309], [1.807, 7.971, 10.612], [5.672, 6.67, 7.593], [6.789, 10.482, 5.688], [5.194, 10.15, 5.448], [2.967, 9.955, 9.536], [5.121, 7.608, 13.126], [5.534, 3.272, 6.355], [0.708, 8.998, 11.434], [0.074, 8.82, 5.653], [6.182, 8.06, 8.289], [6.534, 6.389, 6.262], [7.602, 4.289, 5.077], [2.514, 9.981, 5.746], [3.943, 3.288, 5.999], [7.095, 5.913, 13.435], [9.007, 8.393, 5.855], [9.663, 8.406, 13.835], [3.984, 0.674, 7.604], [2.973, 6.073, 6.167], [8.116, 2.613, 6.98], [3.692, 1.853, 5.244], [8.518, 3.508, 12.046], [1.699, 4.116, 9.33], [9.042, 3.619, 7.828], [3.614, 4.779, 5.345], [7.008, 1.477, 5.044], [4.052, 4.615, 10.061], [8.846, 6.849, 5.302], [10.379, 2.193, 13.381], [6.419, 3.627, 10.456], [8.65, 8.45, 7.454], [5.913, 5.393, 8.561], [3.907, 0.724, 9.188], [8.347, 9.34, 13.834], [7.876, 2.97, 10.689], [2.876, 3.552, 10.287], [5.605, 4.948, 10.066], [6.358, 0.516, 15.231], [2.609, 3.505, 11.874], [7.038, 2.917, 5.814], [7.633, 9.615, 9.742], [1.665, 5.462, 6.918], [3.285, 2.057, 9.802], [0.432, 6.471, 23.886], [0.42, 9.006, 14.617], [2.665, 4.768, 19.765], [8.072, 8.212, 21.877], [5.351, 1.216, 22.072], [9.509, 8.45, 18.247], [8.116, 2.96, 23.832], [4.024, 9.758, 20.075], [0.426, 2.971, 23.891], [5.382, 9.779, 18.485], [2.737, 8.118, 19.667], [5.927, 6.615, 17.195], [5.284, 3.167, 18.449], [0.424, 9.973, 23.892], [6.824, 4.711, 23.459], [8.128, 8.371, 19.75], [1.446, 1.275, 18.218], [6.907, 2.899, 16.967], [6.626, 8.017, 18.517], [9.315, 1.338, 18.198], [8.072, 4.709, 21.874], [8.116, 9.957, 23.838], [5.351, 4.716, 22.069], [1.574, 8.222, 23.463], [0.101, 1.219, 22.075], [2.795, 1.226, 19.765], [2.822, 8.228, 21.876], [4.026, 3.12, 20.222], [9.808, 0.671, 15.786], [8.072, 1.208, 21.879], [5.351, 8.22, 22.071], [9.292, 2.906, 20.259], [7.978, 1.259, 16.313], [0.099, 8.221, 22.076], [4.236, 2.967, 22.358], [6.822, 8.212, 23.462], [4.308, 9.934, 13.959], [1.978, 6.416, 16.343], [1.572, 1.221, 23.466], [8.121, 6.456, 23.832], [9.487, 2.966, 22.361], [6.749, 9.98, 20.154], [5.675, 2.965, 23.886], [2.867, 9.973, 23.837], [1.528, 2.996, 20.112], [4.541, 1.282, 18.702], [8.043, 4.607, 19.708], [0.219, 10.101, 18.53], [0.162, 2.901, 18.674], [2.238, 0.972, 15.196], [1.396, 6.48, 19.41], [7.869, 1.117, 19.747], [2.822, 4.719, 21.873], [2.872, 6.471, 23.827], [2.87, 2.974, 23.835], [9.489, 6.465, 22.36], [4.722, 5.594, 15.918], [8.828, 6.474, 20.167], [3.805, 6.478, 20.295], [9.485, 9.968, 22.364], [6.821, 1.211, 23.464], [9.347, 10.082, 20.186], [5.678, 6.465, 23.883], [4.239, 6.468, 22.355], [4.375, 2.865, 16.407], [0.101, 4.716, 22.075], [1.529, 9.929, 20.018], [1.629, 8.745, 17.783], [1.577, 4.719, 23.461], [4.235, 9.969, 22.362], [5.674, 9.964, 23.89], [2.822, 1.225, 21.88], [9.417, 4.505, 18.267], [4.004, 9.19, 12.078], [2.913, 4.651, 16.349], [6.496, 5.154, 18.554], [6.107, 3.801, 15.195], [9.264, 4.562, 14.25], [6.387, 9.261, 14.275], [7.982, 2.399, 14.495], [4.241, 10.174, 16.78], [0.609, 0.546, 14.292], [3.942, 4.698, 18.222], [0.125, 6.444, 17.677], [7.628, 1.388, 10.878], [6.809, 2.84, 19.745], [2.943, 8.388, 16.166], [7.034, 0.348, 17.874], [4.619, 4.946, 12.956], [1.463, 4.233, 17.789], [4.41, 2.431, 13.632], [6.216, 8.086, 15.791], [4.147, 7.849, 17.945], [4.192, 1.069, 15.318]]}, "run_times": ["melt and quench of 2 cells with the learned potential PET-MAD, 64 runs (166 atoms): 2,964 to 5,564 s each on 4 vCPUs (AMD EPYC).", "r²SCAN relaxation, 128 runs (166 atoms): 110 to 725 s each on 16 vCPUs (AMD EPYC, Intel Xeon).", "HSE06 single point, 4 runs (166 atoms): 494 to 808 s each on 16 vCPUs (AMD EPYC, Intel Xeon)."]}